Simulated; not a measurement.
{"formula": "Rb2Cr2O7", "space_group": "P-1", "property": "spin–orbit splittings at the band edges", "method": {"name": "r²SCAN with spin–orbit coupling", "program": "dft", "known_error": "In our tests on 11 semiconductors with no atom heavier than tellurium, r²SCAN's split-off energies were typically 5% under the measured ones (in Carrier and Wei, arXiv:cond-mat/0403409), while its gaps are usually too narrow, and its spin splittings have had only one test against measurement (Sakano et al., arXiv:1205.3005)."}, "notes": ["The bands, and so the gap, were made self-consistent with spin–orbit coupling, with no atom moved.", "The crystal has an inversion, which with time reversal keeps every level twofold, so no band's spins are split.", "Coordinates of k are in the reciprocal axes of the conventional cell.", "The remaining notes are on the crystal's structure and ground state.", "In a chromate or an alkali metal's vanadate, the gap in r²SCAN can be too wide, as four were by 15 to 23% in our tests."], "values": {"r²SCAN_gap_without_the_coupling_eV": 2.98, "r²SCAN_gap_with_the_coupling_eV": 2.98, "valence_top_at": "zone-boundary point k = (0, 0, 0.5)", "conduction_bottom_at": "near k = (0.25, 0.25, −0.08)", "valence_spin_splitting_meV": 0, "valence_spin_splitting_coefficient_α_eV_Å": 0, "conduction_spin_splitting_meV": 0, "conduction_spin_splitting_coefficient_α_eV_Å": 0}, "structure": {"cell": {"a": 7.418, "b": 7.632, "c": 7.818, "alpha": 107.96, "beta": 92.58, "gamma": 109.47}, "sites": [["Rb", "2i", 0.117, 0.0006, 0.2512], ["Rb", "2i", 0.3088, 0.5932, 0.7376], ["Cr", "2i", 0.201, 0.512, 0.2395], ["Cr", "2i", 0.4194, 0.1368, 0.7837], ["O", "2i", 0.0287, 0.3325, 0.0902], ["O", "2i", 0.1113, 0.6549, 0.3745], ["O", "2i", 0.2675, 0.1684, 0.6528], ["O", "2i", 0.3123, 0.4256, 0.3547], ["O", "2i", 0.3242, 0.0952, 0.9548], ["O", "2i", 0.3687, 0.6451, 0.1279], ["O", "2i", 0.4806, 0.9564, 0.6746]], "relaxed_in": "r²SCAN", "starting_structure": "a measured one from the Crystallography Open Database"}, "ground_state": {"method": "r²SCAN", "program": "dft", "energy_above_hull_meV_per_atom": 0, "magnetic_order": "none"}, "notes_on_the_results": {"notes": ["Without the coupling, neither edge is a threefold level that lies clear of the other bands, so no split-off energy is given."]}, "run_times": {"this_property": ["r²SCAN+SOC single point with band energies (22 atoms, 3×3×3 k-mesh, with a search for the band edges over many further k-points): 23 s on 16 vCPUs (AMD EPYC)."]}}